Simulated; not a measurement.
{"kind": "the pinning of a ferroelectric domain wall by a point defect", "material": "GaN", "phase": "wurtzite (P6₃mc), whose non-polar parent has flat hexagonal layers. That phase is assumed, and needn't be the stable one, nor switch in practice", "condition": "on its own relaxed lattice", "wall": "180° wall on (10-10), the zigzag inversion boundary IDB*", "defect": "Mg in place of Ga paired with O in place of N, neutral", "site": "at (0.333, 0.667, 0) and (−0.333, 0.333, 0) of the non-polar parent's cell", "method": "Plane-wave PAW DFT at 0 K, with no applied field and no zero-point energy, in our DFT code, whose builds are named with the runs below. The main method is r²SCAN+rVV10, on whose forces the structures were relaxed. The periodic cell has 216 sites and two walls, and is 25 Å long. Its vectors are held at the clean cell's, midway through a step. The defect repeats every 9.5 Å along the wall, one to 99 Å², and every energy is for that area. One wall was put at 4 places, 2.8 Å apart. At each, the defect began on its own site, wherever the switching had carried that, and its diffusion wasn't searched. Deep in a domain the defect lies 8.3 Å or more from either wall. Each time DFT relaxed it, the learned potential PET-MAD then relaxed 11 shaken copies, and DFT tried the lowest other forms that it found, and those from the wall's other places, if any. A wall's stated distance leaves out any slide or lean of under a fifth of a step. At its lowest place, the host's moves and any empty site count from a clean cell whose wall lies only about there, which can shift them by 0.1 Å or more. A climbing elastic band joins each place to the next. It began on the clean wall's path, and on another too where PET-MAD found a lower one from other orders of the moving rows. The wall was held flat, so that all the rows of atoms in one plane reverse together, and PET-MAD proposed the band's steps. A wall that moves row by row meets lower barriers. The values in r²SCAN, PBEsol, LDA and HSE06 are single points on the main method's structures, stretched to each one's own lattice, which tend to agree better than separate relaxations would. Our DFT code's energies are on a shifted 2×2×1 k-mesh, at a cutoff of 540 eV (510 in HSE06). Its search for lower electronic states was on for each of those points, which were closed shells, without spin.", "numerical_checks": "For 55 cases in AlN, GaN and ZnO, a cell of 1.5 or 2 times the area, with longer columns, changed 54 bindings by 0.012 eV on average (7% of their mean size, and 0.15 eV at most, though some under 0.04 eV rose by half or more), and one by 0.22 eV, or 46% (GaN's N vacancy with a charge of +3, which took another form in the wider cell). But the barrier through the defect, less the clean wall's, fell in 46 of the 47 that have one, on average by about 100% of its mean size, and in nine enough to change its sign. For three defects in PbTiO₃, at 2.25 times the area, those two changes were 27% and 87%. For six at HfO₂'s Pbca wall, at twice the area, they were 7% and 104%, and for a charged vacancy the second changed sign. At another of HfO₂'s (010) walls three bindings fell by 8 to 38%, most for a charged vacancy that had held the wall partway through a step. So barriers, and such bindings, hold only for the cell that is named. Other walls of fluorites, and the niobates, hadn't been compared so. In 16 cases VASP's bindings on the same structures differed by 4% on average. Three times as many shaken copies changed none of 15 defects in AlN, HfO₂ and PbTiO₃ by over 1 meV, but shakes can miss a lower form altogether. Only fluorites can have had such starts, and the method says if they did. ", "series": ["The 180° wall on (10-10), the zigzag inversion boundary IDB*, in GaN, on its own relaxed lattice, with a defect at (0.333, 0.667, 0) and (−0.333, 0.333, 0) of the non-polar parent's cell, in a supercell of 216 sites, changing the defect"], "lab_check": "No measured barrier or binding energy was found, nor any directly measured wall energy, so those are unchecked. The main method met five of six marks on walls' structure and gap, which were set beforehand. At GaN's (10-10) wall one domain's Ga layers lie 7.5 pm along c from the other's N layers, against a measured 8 ± 1 (7% less), and the wall expands by 4.7 pm, against 0 ± 4, which is the miss (1.7% of the planes' spacing; Labat et al., doi:10.1021/acsnano.5b03857). That plane is lower than (11-20), as is seen. The gap there is unchanged within 0.4%, where luminescence suggests a fall of 0.55% (arXiv:1607.04036). That met its mark only barely, so small changes of a gap shouldn't be trusted. In GaN with 31% Sc, the steps between facing columns are 2% larger for the metals, and 15% smaller for N, than those imaged in a film that its authors modelled at that share (arXiv:2312.08645).", "frame": "The wall lies in the xy plane, with the domain A above it and B below, and a step moves it upwards, so that B grows. From the non-polar parent, A's cations are shifted against its anions towards +x, and B's towards −x, and at a 90° wall both towards +z as well. A row is a line of atoms along x.", "meanings": "The binding energy is how far the lowest of the wall's places lies below the defect deep in the domain that it prefers. It's about zero or negative for a defect that repels the wall. The highest climb is the largest rise from any place to a later one as the wall passes, where steps beyond those calculated are taken to have the clean barrier.", "binding_energy_eV": {"r²SCAN+rVV10": 0.302, "r²SCAN": 0.294, "PBEsol": 0.285, "LDA": 0.305, "HSE06": 0.294}, "energy_deep_in_B_less_that_deep_in_A_eV": {"r²SCAN+rVV10": 0.0, "r²SCAN": 0.0, "PBEsol": 0.0, "LDA": 0.0, "HSE06": 0.0}, "clean_wall's_barrier_eV": {"r²SCAN+rVV10": 3.439, "r²SCAN": 3.418, "PBEsol": 3.305, "LDA": 3.459, "HSE06": 3.425}, "highest_climb_to_pass_the_defect_upwards_and_downwards_eV": {"r²SCAN+rVV10": [3.747, 3.741], "r²SCAN": [3.732, 3.713], "PBEsol": [3.603, 3.59], "LDA": [3.767, 3.764], "HSE06": [3.744, 3.72]}, "agreement": "The methods agree on the sign of the defect's binding energy to the wall, and span 7% of the largest value. The methods agree on the sign of the highest climb to pass the defect, in the harder direction, less the clean wall's barrier, and span 7% of the largest value.", "as_the_wall_passes": {"states": ["defect deep in A", "wall 2.8 Å below the pair's middle", "top of band 1", "wall 0.0 Å above the pair's middle", "top of band 2", "wall 2.8 Å above the pair's middle", "top of band 3", "wall 5.5 Å above the pair's middle", "defect deep in B"], "energies_eV": {"r²SCAN+rVV10": [0.0, 0.063, 3.282, -0.302, 3.445, 0.078, 3.441, 0.012, 0.0], "r²SCAN": [0.0, 0.063, 3.268, -0.295, 3.437, 0.078, 3.42, 0.012, 0.0], "PBEsol": [0.0, 0.057, 3.144, -0.285, 3.318, 0.079, 3.308, 0.011, 0.0], "LDA": [0.0, 0.058, 3.291, -0.305, 3.449, 0.082, 3.462, 0.012, 0.0], "HSE06": [0.0, 0.064, 3.287, -0.295, 3.449, 0.08, 3.428, 0.012, 0.0]}}, "in_r²SCAN+rVV10": {"clean_wall_energy_mJ_per_m2": 343, "single_domain": {"lattice_Å": {"a": 3.177, "c": 5.174}, "change_of_polarisation_as_the_wall_passes_by_Berry_phases_µC_per_cm2": 268.4}, "deep_in_A": {"Mg in place of Ga": {"distances_to_the_nearest_counter_ions_Å": [2.01, 2.01, 2.03, 2.05, 3.18], "Bader_charge": 1.7}, "O in place of N": {"distances_to_the_nearest_counter_ions_Å": [1.98, 1.98, 2.0, 2.05, 3.28], "Bader_charge": -1.42}, "from_the_first_part_to_the_second_Å": [-0.65, 0.0, -1.95], "furthest_move_of_a_host_atom": "Ga, by 0.08 Å"}, "deep_in_B": {"Mg in place of Ga": {"distances_to_the_nearest_counter_ions_Å": [2.01, 2.01, 2.03, 2.05, 3.18], "Bader_charge": 1.7}, "O in place of N": {"distances_to_the_nearest_counter_ions_Å": [1.98, 1.98, 2.0, 2.05, 3.28], "Bader_charge": -1.42}, "from_the_first_part_to_the_second_Å": [0.65, 0.0, -1.95], "furthest_move_of_a_host_atom": "Ga, by 0.08 Å"}, "at_the_lowest_of_the_wall's_places": {"Mg in place of Ga": {"distances_to_the_nearest_counter_ions_Å": [1.99, 1.99, 2.04, 2.07, 3.15], "Bader_charge": 1.7}, "O in place of N": {"distances_to_the_nearest_counter_ions_Å": [1.94, 1.94, 2.04, 2.07, 3.23], "Bader_charge": -1.43}, "from_the_first_part_to_the_second_Å": [-0.01, 0.0, -2.04], "furthest_move_of_a_host_atom": "Ga, by 0.11 Å"}}, "from_the_last_filled_level_to_the_first_empty_one_on_the_k-mesh_deep_in_A_deep_in_B_and_at_the_lowest_place_eV": {"r²SCAN+rVV10": [3.17, 3.17, 3.19], "HSE06": [4.0, 3.99, 4.02], "with_the_walls_and_no_defect": {"r²SCAN+rVV10": 3.28, "HSE06": 4.11}}, "structure_in_r²SCAN+rVV10": {"about": "The atoms within 3.9 Å of the first-named part of the defect at the lowest of the wall's places, in Å from it.", "atoms": ["Mg 0.000 0.000 0.000", "N -0.617 -1.650 0.933", "N -0.617 1.650 0.933", "O -0.007 0.000 -2.041", "N 2.065 0.000 -0.034", "Ga 2.057 0.000 -1.903", "Ga -2.522 -1.602 0.906", "Ga -2.522 1.602 0.906", "N -3.149 0.000 0.014", "Ga 0.046 -1.595 2.729", "Ga 0.046 1.595 2.729", "Ga 0.037 -3.173 0.044", "Ga 0.037 3.173 0.044", "Ga 2.635 -1.578 0.881", "Ga 2.635 1.578 0.881", "Ga -0.661 -1.638 -2.857", "Ga -0.661 1.638 -2.857", "N -0.586 0.000 3.652", "N -0.020 -3.165 -1.925", "N -0.020 3.165 -1.925", "N 2.001 -1.587 2.726", "N 2.001 1.587 2.726", "Ga -3.231 0.000 -1.916", "N 2.021 -3.180 0.006", "N 2.021 3.180 0.006"]}, "run_times": ["r²SCAN+rVV10 relaxation of the unit cell in our DFT code, with starts or steps proposed by the learned potential PET-MAD, and its Berry phases (4 atoms): 25 s on 8 vCPUs (AMD EPYC).", "r²SCAN+rVV10 relaxations and elastic bands of a clean wall in our DFT code, with starts or steps proposed by the learned potential PET-MAD (36 atoms): 317 s on 8 vCPUs (AMD EPYC).", "r²SCAN+rVV10 single points in our DFT code, with a search for lower electronic states (36 atoms): 57 s on 8 vCPUs (AMD EPYC).", "r²SCAN+rVV10 relaxations and elastic bands of the clean wall in the defect's cell, in our DFT code, with starts or steps proposed by the learned potential PET-MAD (216 atoms): 1,372 s on 32 vCPUs (AMD EPYC).", "r²SCAN+rVV10 relaxations of the defect with the wall at one place, in our DFT code, with starts or steps proposed by the learned potential PET-MAD, 6 runs (216 atoms): 201 to 341 s each on 16 vCPUs (AMD EPYC, Intel Xeon).", "r²SCAN+rVV10 relaxations in our DFT code, where the defect's forms at the wall's places differed, from each other's: 5 s on 16 vCPUs (AMD EPYC).", "r²SCAN+rVV10 elastic bands of one step of the wall, in our DFT code, with starts or steps proposed by the learned potential PET-MAD, 3 runs (216 atoms): 1,102 to 2,776 s each on 16 vCPUs (AMD EPYC, Intel Xeon).", "r²SCAN+rVV10 single points in our DFT code, with a search for lower electronic states, 2 runs (216 atoms): 288 to 1,813 s each on 16 vCPUs (AMD EPYC, Intel Xeon).", "r²SCAN relaxation of the unit cell in our DFT code, with starts or steps proposed by the learned potential PET-MAD, and its Berry phases (4 atoms): 25 s on 8 vCPUs (AMD EPYC).", "r²SCAN single points in our DFT code, with a search for lower electronic states, 2 runs (216 atoms): 179 to 911 s each on 16 vCPUs (AMD EPYC).", "PBEsol relaxation of the unit cell in our DFT code, with starts or steps proposed by the learned potential PET-MAD, and its Berry phases (4 atoms): 22 s on 8 vCPUs (AMD EPYC).", "PBEsol single points in our DFT code, with a search for lower electronic states, 2 runs (216 atoms): 154 to 355 s each on 16 vCPUs (AMD EPYC).", "LDA relaxation of the unit cell in our DFT code, with starts or steps proposed by the learned potential PET-MAD, and its Berry phases (4 atoms): 28 s on 8 vCPUs (AMD EPYC).", "LDA single points in our DFT code, with a search for lower electronic states, 2 runs (216 atoms): 149 to 1,214 s each on 16 vCPUs (AMD EPYC, Intel Xeon).", "HSE06 relaxation of the unit cell in our DFT code, with starts or steps proposed by the learned potential PET-MAD (4 atoms): 28 s on 8 vCPUs (AMD EPYC).", "HSE06 single points in our DFT code, with a search for lower electronic states (216 atoms): 109 s on one H200.", "HSE06 single points in our DFT code, with a search for lower electronic states (216 atoms): 25,433 s on 32 vCPUs (Intel Xeon)."]}